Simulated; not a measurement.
{"formula": "NiRuRh4", "space_group": "Pmmm", "property": "altermagnetism and spin splitting", "method": {"name": "r²SCAN", "program": "dft", "known_error": "Its classing of a given order agreed with a second analysis for all 137 antiferromagnets in our tests, so it is as sure as the calculated order and structure."}, "notes": ["The remaining notes are on the crystal's structure and ground state.", "r²SCAN can give a metal moments that are too large, or that the real one lacks, and can choose the wrong order."], "caution": "The crystal's structure or ground state is in some doubt; see the notes after the results.", "values": {"is_altermagnet": false, "largest_spin_moment_within_a_sphere_μB": 0.91}, "structure": {"cell": {"a": 2.664, "b": 3.769, "c": 7.936}, "sites": [["Ni", "1a", 0, 0, 0], ["Ru", "1h", 0.5, 0.5, 0.5], ["Rh", "2q", 0, 0, 0.3321], ["Rh", "2t", 0.5, 0.5, 0.1617]], "relaxed_in": "r²SCAN", "starting_structure": "a calculated one from the Alexandria database"}, "ground_state": {"method": "r²SCAN", "program": "dft", "energy_above_hull_meV_per_atom": 52, "magnetic_order": "antiferromagnetic", "kind_of_order_is_decided_in_this_method": false}, "notes_on_the_results": {"notes": ["In the calculated order, spins are parallel out to 5.33 Å, and opposed in all of the Rh2–Rh2 pairs at 5.37 Å and in none at 5.91 Å. An element's sites are numbered as they come in the structure. The real crystal's pattern can be another.", "It isn't an altermagnet, since a translation takes one spin's atoms to the other's, which makes the two spins' bands the same at every k-point. None of the orders that were searched is one.", "The remaining notes are on the crystal's structure and ground state.", "The magnetic order is undecided, since the lowest states are too close to rank with confidence."]}}